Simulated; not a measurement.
{"formula": "HfO2", "space_group": "P4_2/mnm", "property": "point defect", "of": {"defect": "Zr on Hf's site"}, "method": {"name": "r²SCAN supercell at one k-point, searched from several starting structures in PBEsol, relaxed in VASP, given its energies by single points in our DFT code, corrected for its size, and set against HSE06's band edges", "program": "VASP 6.6.1 for the supercells' structures, with our DFT code for their energies, our DFT code for the band edges and the permittivity, and pydefect 0.10.1 for the correction", "known_error": "Twenty-nine levels of Ti to Cu, nearly all in tetrahedral semiconductors, were 0.2 eV from measured ones on average, but both in gaps of over 3.5 eV were 0.8 too high; formation energies were 0.5 eV off for Schottky and Frenkel pairs, nearly all in halides, and a like calculation of neutral oxygen vacancies was 0.8 eV off; those tests had no 4d or 5d guest. All those tests but the oxygen vacancies' had VASP's energies for the supercells, and not our DFT code's. The cells weren't relaxed again in our DFT code, which would usually change the energies only slightly. A capture's relaxation and emission peak are more sensitive to that."}, "notes": ["Charges from +2 to −4 were calculated, in a supercell of 72 atoms whose images lie 9.7 Å apart. There, at one mean-value k-point, away from Γ, VASP relaxed 26 defect structures with PBEsol, and then, with r²SCAN, the best at each charge that the defect held. A relaxation stops, often at its first step in the second functional, once it is predicted to gain under 4 meV more in the first or 8 meV in the second, and that gain is counted. One that runs out of steps may have up to 50 meV left. The size correction (after Kumagai and Oba) uses a static permittivity of 25 to 29 by axis.", "The remaining notes are on the crystal's structure and ground state.", "The gap in r²SCAN is typically 20 to 30% too narrow, by our tests."], "caution": "Some of these results are doubtful; see the notes after them.", "values": {"host_band_gap_eV": 5.63, "stable_charges": [0, -2, -4], "further_charges_may_be_stable": true, "transition_levels": [{"charges": "0/-2", "above_valence_band_eV": 5.25, "below_conduction_band_eV": 0.39}, {"charges": "-2/-4", "above_valence_band_eV": 5.39, "below_conduction_band_eV": 0.25}], "formation_energy_with_fermi_level_at_valence_band_top_eV": {"0": 0.19, "-1": 5.47, "-2": 10.69, "-3": 16.67, "-4": 21.46}, "formation_energy_with_fermi_level_in_mid_gap_eV": 0.19, "growth_for_these_energies": {"favours_the_defect": "most", "chemical_potentials_from_elements_at_0_K_eV": {"Zr": -0.4, "Hf": -0.45}, "in_equilibrium_with": ["solid ZrO₂ from the Materials Project"]}, "capture_of_a_carrier": {"charge_before": -2, "captures": "hole", "zero_phonon_line_eV": 5.21, "relaxation_energy_eV": 1.09, "mean_phonon_energy_meV": 53, "huang_rhys_factor": 20.5, "classical_barrier_to_nonradiative_capture_eV": 3.9, "emission_peak_if_radiative_eV": 4.12, "emission_width_at_300_K_eV": 0.64}}, "structure": {"cell": {"a": 4.838, "c": 3.22}, "sites": [["Hf", "2a", 0, 0, 0], ["O", "4f", 0.3051, 0.3051, 0]], "relaxed_in": "r²SCAN", "starting_structure": "a calculated one from the Materials Project"}, "ground_state": {"method": "r²SCAN", "program": "our DFT code", "energy_above_hull_meV_per_atom": 41, "magnetic_order": "none"}, "notes_on_the_results": {"notes": ["Aligned by the mean electrostatic potential, HSE06's valence-band top lies 0.69 eV below r²SCAN's, and its conduction-band bottom 0.47 eV above r²SCAN's, whose gap is 4.47 eV with the supercell's settings. These values leave out spin–orbit coupling, which hardly changes the ground state's gap. Unless it is said below, a deep level stays put while those edges move, so its depth changes by that edge's shift.", "The formation energies and levels are from single points in our DFT code with r²SCAN, at the same k-point, on the structures that VASP relaxed: the perfect cell's and the defect's at charges of +2, 0, −1, −2, −3 and −4, and also as the trapped hole distorts it. The elements' energies are our DFT code's too, as the chemical potentials are. The structures, the spins, the orbitals that decide which states count and the relaxation that follows a capture are VASP's. So are r²SCAN's own gap and band edges above, and the energy by which the perfect crystal traps a carrier, which therefore compares only roughly with the energies here.", "The level (0/−2) takes more than one electron at once, but there the charge −1 lies 0.03 eV higher, so near that a negative U isn't shown. The level (−2/−4) takes more than one electron at once (negative U), and there the charge −3 lies 0.60 eV higher.", "At a charge of 0, it has 6 O at 2.11 Å, where Hf had 6 O at 2.09 Å. At a charge of −2, it has 6 O at 2.12 to 2.30 Å, where Hf had 6 O at 2.09 Å, and lies 0.3 Å off the site. At a charge of −4, it has 6 O at 2.04 to 2.34 Å, where Hf had 6 O at 2.09 Å, and lies 0.4 Å off the site. At a charge of +1 the defect has the localised hole. 71% of its orbital is on one O. The O's 2 bonds to Hf, of 2.09 Å, lengthen by 0.11 Å, and its bond to Zr, of 2.10 Å, lengthens by 0.17 Å.", "At a charge of +2 it or the atoms near it can rearrange, but the best such structure that was found misses being stable by 0.40 eV where it comes nearest: it has 6 O at 1.98 to 2.25 Å, where Hf had 6 O at 2.09 Å, and lies 0.3 Å off the site, and one O atom has moved 1.1 Å off its site, and two O have formed a bond of 1.51 Å.", "At a charge of −2 the defect can capture a hole from the valence-band top, which frees 5.21 eV. The atoms then move, and give 1.09 eV to phonons, so the emission peaks at 4.12 eV. Of that relaxation, 0.31 eV is the correction for the cell's size, mostly for the ions' polarisation beyond it. The motion and its forces are only those within the cell. By the forces that set off that motion, the phonons' mean energy is 53 meV, and so the Huang–Rhys factor is 21. That makes the band 0.57 eV wide at half its height in the cold, and 0.64 eV at 300 K. The two states' parabolas cross 3.9 eV up, which is the classical barrier to capture without light. Any error in HSE06's gap passes into these energies. This capture is at the level (−1/−2), 5.21 eV above the valence-band top and 0.42 eV below the conduction-band bottom. That isn't among the levels above, since the state at a charge of −1 misses being stable by 0.03 eV where it comes nearest. In that state, with one unpaired electron and 65% of the atoms' spin on one Zr, it has 6 O at 2.13 to 2.21 Å, where Hf had 6 O at 2.09 Å. Stiff modes rule the phonons' mean energy, so the Huang–Rhys factor is a lower bound. This isn't the light of a transition within Zr's own d or f shells, which wasn't calculated. The hole is taken from its band's edge, though by this method it first traps itself in this crystal, by 0.31 eV, which would lower the zero-phonon line by as much. In our tests in GaN, this method's emission peaks were 0.15 to 0.9 eV too low.", "Where Zr has a partly filled d or f shell, its levels are less sure, since r²SCAN misplaces such a shell. That near the conduction-band bottom, and at so high a charge, (−2/−4) may not lie in the gap at all, given the error of the correction for the cell's size.", "A hole traps itself beside it by 0.31 eV, and in the perfect crystal by 0.31 eV, both by VASP, so the defect hardly binds it, and the energy and levels at a charge of +1 aren't counted.", "These numbers aren't settled, and are only for information. With the Fermi level at the valence-band top, the formation energy came out at 0.26 eV at a charge of +2 and −0.13 eV at +1. A localised carrier's energy is from an orbital of the distorted cell without it, and moves with its band edge from r²SCAN to HSE06. Counted from the valence-band top, the runs put the level (+1/0) at 0.33 eV.", "O₂ is taken as no richer than at 1000 K and 1 bar, and all else is at 0 K. With the Fermi level less than 0.29 eV below the conduction-band bottom its energy is below zero, so it would form until it had pushed the Fermi level back.", "The level (0/−2) lies inside r²SCAN's own conduction band, and would leave the gap if it moved with that edge to HSE06's. The level (−2/−4) lies inside r²SCAN's own conduction band, and would leave the gap if it moved with that edge to HSE06's. By this method, but for the move of the conduction-band bottom to HSE06's, the last electron at a charge of −2 and −4 is bound hardly more deeply, if at all, than one that traps itself in the perfect crystal, which gains 0.15 eV with its self-interaction avoided. So it may belong or pass to the host, and those charges may not be stable. Each charge's spin was chosen at a k-point that splits degenerate levels, and in PBEsol unless another came close there, so a higher one may be the true one. An electron that might trap itself beside it wasn't sought. Only the nearest neighbours are listed, so longer bonds may be left out. HSE06 often makes so wide a gap too narrow, by a few tenths of an eV or, in the widest, by over 2 eV, so levels may lie further from one edge or both than is given, and one just inside the true gap may be missed. The edges' error also passes into the formation energies of charged states, and of those with a shallow or localised carrier.", "The remaining notes are on the crystal's structure and ground state.", "The crystal lies 41 meV per atom above another structure of this formula, a measured one (COD 1528988) in space group P2_1/c."]}, "run_times": {"this_property": ["Our DFT code, r²SCAN single point (6 atoms, 175 k-points): 6 s on 4 vCPUs (Intel Xeon).", "Our DFT code, HSE06 single point with band energies (6 atoms, 64 k-points, bands at 1 k-point): 12 s on 16 vCPUs (Intel Xeon).", "Our DFT code, r²SCAN single point with band energies (6 atoms, 250 k-points, bands at 4 k-points): 4 s on 4 vCPUs (Intel Xeon).", "Our DFT code, r²SCAN DFPT Γ-point phonons, permittivity and Born charges with their ground state (6 atoms, 175 k-points, further k-points of its own for the field's response): 26 s on 4 vCPUs (Intel Xeon).", "pydefect, finite-size charge corrections, 35 runs: 1 to 3 s each on 4 vCPUs (AMD EPYC), summing to 75 s.", "Our DFT code, r²SCAN single point, 8 runs (72 atoms, 1 k-point): from 20 s to 66 s on 4 vCPUs (Intel Xeon), summing to 5.3 min.", "Our DFT code, r²SCAN single point with band energies (6 atoms, 250 k-points, bands at 22 k-points): 21 s on 4 vCPUs (Intel Xeon).", "Its runs, timed or not, include those on the perfect crystal, and any on an element, but not those behind its hull of competing phases."]}}